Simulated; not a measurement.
{"formula": "SrPdAu4In", "space_group": "I-4m2", "property": "plasma frequency and Fermi velocity", "method": {"name": "r²SCAN", "program": "The DFT code and BoltzTraP2 26.3.1", "known_error": "In our tests on 28 metals, its plasma frequencies missed the measured ones by 13% in the median and were mostly too high, most of all in the magnets Fe and FeSn, at 1.7 and 2.6 times the measured."}, "notes": ["BoltzTraP2 interpolated the bands from 943 irreducible k-points. The sums over the Fermi surface are at 300 K, without spin–orbit coupling. The plasma frequency is Drude's, unscreened. All electrons are taken to have one mean free path λ, which isn't calculated. Correlations that make electrons heavier are left out."], "values": {"plasma_frequency_eV": 4.21, "rms_fermi_velocity_1e5_m_per_s": 5.59, "resistivity_times_mean_free_path_1e-16_ohm_m2": 17.4, "lowest_plasma_frequency_eV": 3.65, "highest_plasma_frequency_eV": 4.46, "resistivity_times_mean_free_path_along_best_axis_1e-16_ohm_m2": 16.1, "resistivity_times_mean_free_path_along_worst_axis_1e-16_ohm_m2": 20.8}, "structure": {"cell": {"a": 7.255, "c": 5.381}, "sites": [["Sr", "2a", 0, 0, 0], ["Pd", "2c", 0, 0.5, 0.25], ["Au", "8g", 0.305, 0.305, 0], ["In", "2d", 0, 0.5, 0.75]], "relaxed_in": "r²SCAN", "starting_structure": "a calculated one, made by putting other elements into a structure from the Materials Project or the Crystallography Open Database and relaxing it with the learned potential PET-OMat"}, "ground_state": {"method": "r²SCAN", "program": "dft", "energy_above_hull_meV_per_atom": 0, "magnetic_order": "none"}, "notes_on_the_results": {"notes": ["The plasma frequency is 4.46 eV in the ab plane and 3.65 along c, with a root mean square of 4.21. On their own k-mesh, these sums have 0.44 states per eV and atom at the Fermi level.", "The resistivity times λ is 16.1 × 10⁻¹⁶ Ω m² in the ab plane and 20.8 along c, with a harmonic mean of 17.4."]}, "run_times": {"this_property": ["r²SCAN single point with band energies, 2 runs (7 atoms, 320 k-points): 20 s (bands at 60 k-points) and 35 s (bands at 150 k-points) on 4 vCPUs (AMD EPYC).", "r²SCAN single point with band energies, 5 runs (7 atoms, 320 k-points): from 17 s (bands at 351 k-points) to 28 s (bands at 943 k-points) on 16 vCPUs (AMD EPYC), summing to 1.7 min.", "BoltzTraP2, band interpolation and Boltzmann transport, 4 runs (7 atoms, 5 bands): from 7 s (60 irreducible k-points) to 16 s (943 irreducible k-points) on 4 vCPUs (AMD EPYC), summing to 41 s.", "Together these used 34 vCPU-minutes."]}}